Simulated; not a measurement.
{"formula": "Ca2CuNSe", "space_group": "P4/mmm", "property": "Bader charges", "method": {"name": "r²SCAN, with Bader's analysis of the density", "program": "our DFT code", "known_error": "In our tests on over 100 crystals, our DFT code's and VASP's mean charges of an element differed by 0.01 e in the median, and by about 0.3 e at most, in perchlorates, where our DFT code's match a calculation with all the electrons."}, "notes": ["A Bader charge is not an oxidation state: in a salt it's usually smaller, and in an alloy it also counts how the atoms share the space.", "Our own script averages the atoms' charges, and gives any maximum of the density on a bond between two like atoms of a non-metal or metalloid to those atoms.", "The remaining notes are on the crystal's structure and ground state.", "r²SCAN puts Cu's and Ag's filled d levels too high, so such a compound's gap is typically 0.6 to 1.1 eV too narrow, and can close."], "structure": {"cell": {"a": 4.934, "c": 3.751}, "sites": [["Ca", "2e", 0, 0.5, 0.5], ["Cu", "1a", 0, 0, 0], ["N", "1b", 0, 0, 0.5], ["Se", "1c", 0.5, 0.5, 0]], "relaxed_in": "r²SCAN", "starting_structure": "a calculated one from the Alexandria database"}, "values": {"mean_charges_e": {"Ca": 1.46, "Cu": 0.26, "N": -1.72, "Se": -1.47}, "mean_basin_volumes_Å3": {"Ca": 13.1, "Cu": 16.4, "N": 15.0, "Se": 33.6}}, "ground_state": {"method": "r²SCAN", "program": "our DFT code", "energy_above_hull_meV_per_atom": 83, "magnetic_order": "none"}, "run_times": {"this_property": ["Our DFT code, r²SCAN single point with Bader charges (5 atoms, 432 k-points): 11 s on 4 vCPUs (AMD EPYC)."]}}